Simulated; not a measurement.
{"material": "amorphous Bi₅₀Si₅₀ oxide", "family": "optical oxide films and glasses", "design": {"base": "Bi", "second": "Si", "second_percent": 50, "third": null, "third_percent": 0, "fourth": null, "fourth_percent": 0}, "nominal_atomic_percent": {"Bi": 18.18, "O": 63.64, "Si": 18.18}, "method": "One cell of this glass, which learned potentials quenched from the melt and DFT then relaxed. One cell's values scatter about the glass's. Springs kept the hot anions from pairing. So fast a quench leaves more disorder than a real glass has, and the composition may really crystallise or unmix. VASP then calculated the cells in r²SCAN+rVV10 at one k-point, without spin. A cell counts as relaxed if no force is over 0.15 eV/Å. A learned potential proposes how the ions follow a strain or a field, and directions in which it slides are pinned. That can leave one cell's modulus a fifth too high. The moduli are Voigt's averages, an upper bound. Neighbours are counted within 1.32 times the cation's usual distance to its three nearest anions, and their means are over the cations. The mean bond length averages each kind of bond's median. The formation energy is from the elements' crystals and molecules, whose runs had their own cutoff and k-meshes, with no correction. The electrons' responses are plain r²SCAN's. ε∞ and the Born charges are from our DFT code, by perturbation theory on a 3×3×3 mesh, and the ions' part of κ from its r²SCAN+rVV10 forces at one k-point. For the charges and the ions' part, our DFT code first relaxed each cell's atoms and volume again, in r²SCAN+rVV10. ε∞, the other values and any relaxed structure shown are of the cells as VASP had relaxed them. The spectrum is VASP's, of independent electrons on a 2×2×2 mesh, with the empty bands raised by HSE06's shift. Tauc's line is fitted where α is 30,000 to 200,000 per cm, and no gap is given where it ends well below the cells' lowest transitions. The index is at 633 nm, from our DFT code's ε∞, with that spectrum's dispersion.", "check_against_measurements": {"summary": "Against measurements on dense films and bulk glasses of oxides and oxynitrides, this method's mean error, and its root-mean-square error in a change, were: density 1% low and 5% (45 cases); Young's modulus 18% low and 21% (29 cases); index 1% high and 3% (34 cases); dielectric constant κ 3% low and 37% (76 cases); Tauc gap 13% low and 23% (31 cases, and 1 with no value). Over amorphous materials of all sorts, they were 1% high and 2% for 50 bond lengths, and 1% high and 13% for 53 coordination numbers. No formation energy or thermal conductivity was compared. Those cases had ε∞, the Born charges and the forces from VASP, so the index and κ with our DFT code's haven't been compared with measurements.", "properties": {"density": {"bar": "met", "least_change_taken_as_resolved": "12%"}, "Young's modulus": {"bar": "missed, with an error in a change of 21% (23% among films), against a bar of 11% and 64% for predicting no change", "least_change_taken_as_resolved": "26%"}, "refractive index": {"bar": "missed, with an error in a change of 4.1% among films, against a bar of 3.5% and 19% for predicting no change", "least_change_taken_as_resolved": "7%"}, "dielectric constant κ": {"bar": "missed, with an error in a change of 37% (45% among films), against a bar of 15% and 90% for predicting no change", "least_change_taken_as_resolved": "57%"}, "Tauc gap": {"bar": "missed, with an error in a change of 23%, against a bar of 9% and 39% for predicting no change", "least_change_taken_as_resolved": "26%"}, "mean bond length": {"bar": "missed, with an error in a change of 2.7% among films, against a bar of 2% and 22% for predicting no change", "least_change_taken_as_resolved": "4%"}, "mean coordination number": {"bar": "missed, with an error in a change of 13% (15% among films), against a bar of 10% and 69% for predicting no change", "least_change_taken_as_resolved": "17%"}}}, "atoms_in_the_cell": {"Bi": 18, "O": 63, "Si": 18}, "density_g_per_cm3": 5.89, "youngs_modulus_gpa": 59.522, "mean_coordination": 4.611, "mean_bond_length_angstrom": 2.002, "formation_energy_ev_per_atom": -2.241, "static_dielectric_constant": 14.878, "refractive_index": 1.962, "tauc_gap_ev": 4.079, "bulk_modulus_gpa": 41.107, "shear_modulus_gpa": 23.645, "electronic_dielectric_constant": 3.691, "hse06_gap_between_levels_at_gamma_ev": 4.255, "failures": [], "structure_from_the_learned_potential": {"cubic_cell_side_angstrom": 11.51, "positions_angstrom": {"Bi": [[5.105, 9.577, 3.725], [1.703, 0.117, 3.682], [2.983, 3.457, 6.404], [0.627, 9.829, 0.267], [9.786, 3.397, 5.355], [3.584, 7.667, 1.132], [1.254, 2.177, 9.692], [8.931, 7.508, 8.974], [6.901, 10.936, 8.144], [1.043, 8.067, 8.611], [5.643, 7.766, 9.356], [2.241, 3.467, 1.901], [8.288, 0.096, 3.302], [8.12, 4.424, 1.354], [6.839, 3.958, 8.665], [5.264, 10.821, 11.335], [8.507, 0.992, 11.114], [0.205, 6.309, 0.217]], "O": [[5.611, 2.026, 5.528], [3.693, 8.713, 5.046], [2.188, 10.926, 8.106], [1.072, 4.973, 2.799], [9.992, 3.44, 3.232], [5.567, 4.609, 7.074], [7.137, 6.211, 9.038], [7.998, 6.611, 3.6], [9.583, 10.313, 4.22], [4.275, 4.999, 10.32], [11.186, 8.546, 5.384], [0.507, 9.949, 3.194], [6.572, 0.678, 10.263], [4.865, 3.051, 0.486], [11.474, 8.087, 10.539], [1.368, 4.281, 5.38], [6.294, 5.297, 0.557], [2.427, 9.327, 10.148], [5.024, 0.591, 1.387], [4.444, 0.051, 4.133], [10.088, 9.621, 0.794], [7.1, 11.384, 5.938], [4.185, 7.147, 3.105], [1.848, 6.827, 4.493], [9.721, 1.049, 2.073], [1.974, 3.804, 11.211], [7.951, 8.522, 1.877], [3.176, 2.259, 4.546], [4.649, 9.958, 8.784], [10.935, 3.094, 9.56], [3.971, 9.632, 1.963], [6.507, 6.739, 5.76], [8.924, 4.273, 8.319], [1.749, 1.864, 7.272], [1.879, 6.231, 10.152], [8.28, 1.856, 4.836], [7.251, 2.127, 1.226], [8.999, 11.249, 9.035], [9.041, 7.105, 6.014], [10.299, 5.705, 10.067], [3.522, 0.221, 10.338], [8.12, 8.53, 10.734], [10.254, 7.984, 3.09], [9.334, 6.302, 1.315], [10.791, 9.37, 8.37], [1.527, 7.846, 1.254], [0.306, 2.511, 1.405], [1.461, 11.17, 5.645], [10.983, 5.88, 4.845], [8.747, 3.717, 10.92], [4.03, 5.981, 5.473], [5.328, 2.459, 3.028], [7.409, 2.127, 7.408], [2.348, 3.936, 8.748], [3.641, 5.192, 1.316], [4.63, 7.07, 7.703], [7.768, 10.77, 0.728], [0.099, 1.527, 3.901], [11.381, 11.312, 10.186], [8.142, 4.661, 5.316], [11.253, 6.757, 7.382], [11.259, 0.336, 7.627], [7.158, 8.787, 8.225]], "Si": [[8.542, 9.321, 0.555], [4.654, 1.64, 4.28], [10.679, 7.106, 5.936], [10.814, 2.148, 2.621], [1.288, 0.308, 7.079], [10.784, 9.259, 3.964], [7.929, 6.246, 5.186], [3.421, 7.192, 4.53], [5.245, 6.107, 6.57], [2.651, 4.823, 10.064], [9.782, 4.22, 9.701], [8.911, 7.35, 2.481], [10.587, 10.913, 8.817], [0.988, 5.459, 4.343], [7.101, 1.501, 5.969], [5.659, 2.044, 1.488], [4.833, 4.677, 0.342], [3.2, 10.498, 9.31]]}}, "structure_relaxed_by_dft": {"cubic_cell_side_angstrom": 11.415, "positions_angstrom": {"Bi": [[5.041, 9.514, 3.709], [1.722, 0.21, 3.559], [2.973, 3.447, 6.4], [0.612, 9.718, 0.31], [9.758, 3.38, 5.299], [3.539, 7.629, 1.101], [1.309, 2.045, 9.66], [8.905, 7.448, 8.925], [6.868, 10.872, 8.061], [1.063, 7.968, 8.579], [5.637, 7.68, 9.323], [2.265, 3.417, 1.877], [8.183, 0.066, 3.365], [8.076, 4.377, 1.36], [6.785, 3.887, 8.629], [5.22, 10.72, 11.239], [8.49, 0.969, 11.066], [0.184, 6.183, 0.257]], "O": [[5.507, 2.08, 5.473], [3.638, 8.662, 5.069], [2.135, 10.656, 8.004], [1.043, 4.882, 2.786], [9.873, 3.452, 3.124], [5.486, 4.547, 7.039], [7.1, 6.11, 8.957], [7.989, 6.487, 3.577], [9.567, 10.279, 4.306], [4.243, 5.04, 10.228], [11.161, 8.479, 5.371], [0.528, 9.901, 3.124], [6.533, 0.647, 10.121], [4.831, 3.075, 0.426], [11.328, 7.997, 10.492], [1.3, 4.267, 5.417], [6.266, 5.326, 0.553], [2.488, 9.192, 10.128], [4.92, 0.634, 1.356], [4.336, 0.113, 4.06], [9.927, 9.685, 0.728], [6.97, 11.299, 5.738], [4.2, 7.168, 3.103], [1.816, 6.777, 4.414], [9.609, 1.021, 2.053], [1.944, 3.83, 11.115], [7.881, 8.453, 1.921], [3.091, 2.336, 4.413], [4.666, 9.896, 8.733], [10.846, 2.917, 9.465], [3.886, 9.608, 1.934], [6.423, 6.696, 5.706], [8.874, 4.143, 8.216], [1.837, 1.749, 7.295], [1.85, 6.215, 10.03], [8.189, 1.883, 4.773], [7.195, 2.129, 1.19], [8.944, 11.196, 8.952], [8.958, 7.097, 5.993], [10.261, 5.562, 9.979], [3.435, 0.248, 10.203], [7.971, 8.432, 10.683], [10.197, 7.968, 3.074], [9.326, 6.276, 1.289], [10.66, 9.255, 8.323], [1.469, 7.774, 1.286], [0.338, 2.408, 1.373], [1.57, 11.084, 5.519], [10.851, 5.834, 4.791], [8.689, 3.599, 10.825], [3.956, 5.912, 5.439], [5.29, 2.515, 2.972], [7.289, 2.016, 7.365], [2.362, 3.9, 8.642], [3.627, 5.193, 1.345], [4.557, 7.012, 7.668], [7.56, 10.681, 0.759], [0.055, 1.572, 3.909], [11.378, 11.263, 10.026], [8.067, 4.614, 5.379], [11.172, 6.652, 7.344], [11.169, 0.259, 7.441], [7.149, 8.692, 8.16]], "Si": [[8.394, 9.266, 0.575], [4.573, 1.701, 4.205], [10.597, 7.053, 5.908], [10.702, 2.127, 2.578], [1.32, 0.23, 6.976], [10.749, 9.223, 3.968], [7.862, 6.191, 5.18], [3.382, 7.154, 4.51], [5.178, 6.05, 6.535], [2.625, 4.807, 9.948], [9.739, 4.082, 9.597], [8.876, 7.289, 2.482], [10.515, 10.826, 8.699], [0.963, 5.403, 4.318], [6.992, 1.51, 5.878], [5.604, 2.063, 1.44], [4.808, 4.706, 0.337], [3.18, 10.375, 9.226]]}}, "run_times": ["r²SCAN response to a field in our DFT code, 8 runs (99 atoms): 28 to 38 s each on one H100.", "r²SCAN+rVV10 relaxation in our DFT code, 4 runs (99 atoms): 50 to 109 s each on 8 vCPUs (AMD EPYC, Intel Xeon).", "r²SCAN+rVV10 force constants in our DFT code, along moves proposed by the learned potential PET-MAD-S 1.6, 4 runs (99 atoms): 122 to 299 s each on 8 vCPUs (AMD EPYC, Intel Xeon)."]}